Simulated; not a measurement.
{"formula": "FeCo7", "space_group": "Immm", "property": "plasma frequency and Fermi velocity", "method": {"name": "r²SCAN", "program": "The DFT code and BoltzTraP2 26.3.1", "known_error": "In our tests on 28 metals, its plasma frequencies missed the measured ones by 13% in the median and were mostly too high, most of all in the magnets Fe and FeSn, at 1.7 and 2.6 times the measured."}, "notes": ["BoltzTraP2 interpolated the bands from 2856 irreducible k-points. The sums over the Fermi surface are at 300 K, without spin–orbit coupling. The plasma frequency is Drude's, unscreened. All electrons are taken to have one mean free path λ, which isn't calculated. Correlations that make electrons heavier are left out.", "These are the figures of the magnetic order that is given, and can change much with that order.", "The remaining notes are on the crystal's structure and ground state.", "r²SCAN puts the magnetic metals Cr, Fe and Co too low in energy beside many of their compounds, so one that has been made can seem unstable, most of all where that element is among its competing phases.", "r²SCAN can give a metal moments that are too large, or that the real one lacks, and can choose the wrong order."], "values": {"plasma_frequency_eV": 7.53, "rms_fermi_velocity_1e5_m_per_s": 5.42, "resistivity_times_mean_free_path_1e-16_ohm_m2": 6.06, "lowest_plasma_frequency_eV": 7.05, "highest_plasma_frequency_eV": 7.79, "resistivity_times_mean_free_path_along_best_axis_1e-16_ohm_m2": 5.26, "resistivity_times_mean_free_path_along_worst_axis_1e-16_ohm_m2": 8.2, "spin_polarisation_of_current_percent": 51}, "structure": {"cell": {"a": 2.806, "b": 3.971, "c": 15.891}, "sites": [["Fe", "2a", 0, 0, 0], ["Co", "2c", 0.5, 0.5, 0], ["Co", "4i", 0, 0, 0.2506], ["Co", "4j", 0.5, 0, 0.1245], ["Co", "4j", 0.5, 0, 0.3739]], "relaxed_in": "r²SCAN", "starting_structure": "a calculated one from the Alexandria database"}, "ground_state": {"method": "r²SCAN", "program": "dft", "energy_above_hull_meV_per_atom": 1, "magnetic_order": "ferromagnetic"}, "notes_on_the_results": {"notes": ["The plasma frequency is 7.79 eV along b, 7.72 along a and 7.05 along c, with a root mean square of 7.53.", "The resistivity times λ is 5.26 × 10⁻¹⁶ Ω m² along b, 5.47 along a and 8.20 along c, with a harmonic mean of 6.06.", "The mean plasma frequency is 6.54 eV for the majority spin and 3.73 eV for the minority spin, which add in squares. In these sums the two spins have 0.13 and 0.69 states per eV and atom, with root-mean-square velocities of 11.8 and 2.93 × 10⁵ m/s. With one relaxation time, the current's spin polarisation is 51%, in favour of the majority spin."]}, "run_times": {"this_property": ["r²SCAN single point with band energies, 15 runs (8 atoms, 1,200 k-points, spin-polarised): from 11 s (bands at 368 k-points) to 77 s (bands at 420 k-points) on 16 vCPUs, summing to 8.2 min.", "BoltzTraP2, band interpolation and Boltzmann transport, 4 runs (8 atoms, 20 bands): from 36 s (176 irreducible k-points) to 81 s (2,856 irreducible k-points) on 4 vCPUs (AMD EPYC), summing to 3.3 min.", "Together these used 2.4 vCPU-hours."]}}